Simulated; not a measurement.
{"title": "Co-reactant's ligand exchange, on α-cristobalite SiO₂(101) with 4.9 single silanols per nm²: first AlMe₃ monomer binds at O–H and loses Me as CH₄; and in this step HCOOH replaces the grafted group's Me with O₂CH, releasing CH₄", "sort": "co-reactant's ligand exchange", "process": "Steps of this sort occur in a co-reactant's half-cycle of atomic layer deposition. These molecules and this surface are one of many combinations that were calculated for comparison, and need not be a working process.", "equation": "O–AlMe₂* + HCOOH → O–AlMe(O₂CH)* + CH₄", "notation": "A star marks what is bound to the surface. The atoms before a grafted atom count the surface's hydrogens that its ligands have taken, and it may be bonded to more. Me is methyl.", "surface": "α-cristobalite SiO₂(101) with 4.9 single silanols per nm², carrying the product of O–H* + AlMe₃ → O–AlMe₂* + CH₄. Its Al atom is bonded to one O and one OH of the face's own", "molecules": ["AlMe₃, trimethylaluminium (TMA)", "HCOOH, formic acid", "CH₄, methane"], "series": [{"series": "on α-cristobalite SiO₂(101) with 4.9 single silanols per nm²: first MMe₃ binds at O–H and loses Me as CH₄; and in this step HCOOH replaces the grafted group's Me with O₂CH, releasing CH₄", "what_changes": "the central atom M", "here": "Al"}, {"series": "on α-cristobalite SiO₂(101) with 4.9 single silanols per nm²: first AlL₃ binds at O–H and loses L as HL; and in this step HCOOH replaces the grafted group's L with O₂CH, releasing HL", "what_changes": "the ligand L", "here": "Me"}, {"series": "on α-cristobalite SiO₂(101) with 4.9 single silanols per nm²: first a precursor of Al binds at O–H and loses Me as CH₄; and in this step HCOOH replaces the grafted group's Me with O₂CH, releasing CH₄", "what_changes": "the rest of the precursor", "here": "AlMe₃ monomer"}, {"series": "on α-cristobalite SiO₂(101) with 4.9 single silanols per nm²: first AlMe₃ monomer binds at O–H and loses Me as CH₄; and in this step HY replaces the grafted group's Me with Y, releasing CH₄", "what_changes": "the molecule HY", "here": "HCOOH"}], "method": {"slab": "The slab was cut from the bulk crystal, with two sheets of tetrahedra. Its lowest layers are held at the bulk's places, and their cut bonds are capped with H. Its top was annealed with the learned potential PET-MAD-S 1.6, and r²SCAN+rVV10 then chose among several forms. The cell has r²SCAN+rVV10's own lattice constants. For this record DFT relaxed all but the 40 held atoms of the slab's 120 (AlSi₃₂C₂H₂₁O₆₄), in a periodic cell of 12.86 by 12.86 Å at 99° (1.63 nm²) that is 25 Å high. Any DFT that went into making the slab beforehand, as for its lattice constants, was done in our DFT code, another plane-wave PAW code.", "dft": "Plane-wave PAW DFT in VASP 6.6.1, with a cutoff of 500 eV, the Γ point alone, Gaussian smearing of 0.01 eV and a dipole correction. Each gas is one molecule in a box, at the same cutoff. The PAW datasets are VASP's Al, C_GW_new, H_GW, O_GW_new and Si, whose projectors are applied in real space on slabs. Structures were converged on r²SCAN+rVV10's own forces, to 0.03 eV/Å unless a doubt says otherwise, by our optimiser, in which a learned potential only chooses the next point. Each energy is then a single point from a fresh start, with its total moment held at a whole number. Where a closed shell on a slab had orbitals that polarise easily, or a narrow gap, a start with opposed moments was tried too, and a triplet if that won, if the gap was narrow or, in r²SCAN+rVV10, if one atom had filled and empty levels close together. A molecule with a small gap was tried at other total moments. Other methods began from r²SCAN+rVV10's moments, and on a slab kept an open shell's total. The lowest state is given, and that search can miss a lower one. The values in HSE06-D3(BJ), rev-vdW-DF2 and RPBE are such single points on r²SCAN+rVV10's structures, and not those methods' own minima or saddles. RPBE has no dispersion term, so can put a state that dispersion binds, as it does a large adsorbed molecule, far too high. Short launches in RPBE start each run, seed its spins, and print the charges of r²SCAN+rVV10's orbitals, which they then hold still. Their energies and forces, of which VASP can warn, aren't used.", "search": "Paths were searched with the potential PET-MAD (PET-MAD-S 1.6, learned from r²SCAN without spin), with D3(BJ) added. From 4 choices of reacting atoms it relaxed 224 poses with the bonds half made, tried to climb from 32 of them to saddles, and drove the bonds from 20 other starts, and found 33 paths, repeats included. The choices were of these sorts: at the grafted Al, with the molecule's hydrogen going straight to the Me; at the grafted Al, with the acid's other oxygen binding. A second learned potential made 168 further searches for saddles and relaxed 200 poses of the adsorbed gas. 6 of the lowest paths were then tried in DFT. The record gives one that runs downhill from the gas if there is one, and otherwise the lowest, preferring those without side reactions. Each saddle has a negative curvature in DFT, and was followed down on both sides. A lower path, or another reaction altogether, may exist. Any barrier between the gas and the path's start wasn't searched for in DFT.", "clusters": "A value “on a cluster” is the slab's in HSE06-D3(BJ), plus the named method's less HSE06-D3(BJ)'s on C3H17AlO5Si2, which is cut from each structure around the reacting atoms, with H on its 7 cut bonds. A gas is its own cluster. Those runs are PySCF's, all-electron and scalar-relativistic (X2C), with density fitting and no counterpoise correction. The functionals are in x2c-TZVPPall with added diffuse functions, and the VV10 and rVV10 terms are evaluated on densities that were converged without them. CCSD(T) is on restricted Hartree–Fock orbitals in x2c-TZVPPall, with a frozen core, and without the empty natural orbitals that MP2 and HSE06 hardly fill. MP2 adds those orbitals and the step to x2c-QZVPPall with diffuse functions, without extrapolating. Whatever the cluster leaves out, such as most of a molecule's binding by dispersion, stays the hybrid's. As a test of the cut, the change from r²SCAN+rVV10 to HSE06-D3(BJ) in the barrier differs by 0.01 eV between cluster and slab, or 4% of that value. In six other cases, ωB97M-V's values on a cluster lay a mean 0.07 eV (6%) from its values on the whole slab in our DFT code, mostly binding more, and 0.19 eV (25%) for one adsorption.", "zero_point_terms": "They are harmonic, from the vibrations of 17 atoms at and around the reacting bonds, with all the others held. Each is for r²SCAN+rVV10's own states, and needn't suit a method whose value is between others. DFT's are from central differences of 0.03 Å, which soften the turning of an X–H, so that a free H₂'s or HF's reads up to about 200i cm⁻¹. "}, "known_errors": ["This sort of step missed our check against measurements. Against 4 measured apparent activation energies, of silanes with silica's OH and of water with Al–CH₃, with zero-point terms added, r²SCAN+rVV10 was off by 0.27 eV on average (31% of their mean size), and too low in 2. On the same structures the error was 0.26 eV (30%) in HSE06-D3(BJ), 0.28 eV (33%) in rev-vdW-DF2, 0.48 eV (56%) in RPBE. Of 5 differences over 0.3 eV between those cases, r²SCAN+rVV10 had the right sign in 3, and was off by 0.45 eV (55%) on average. One reference was measured in supercritical CO₂, and one is our slope through two measured rates. No barrier of a metal precursor, or on a nitride, was checked. As a rough test of energies, one molecule's ligand exchanges in r²SCAN+rVV10 released this share of a whole cycle's measured heat, which includes the film's condensation: 72% for Al₂O₃. These checks, and any counts of repeated searches, are from calculations in our DFT code, another code. On our DFT code's structures for 81 cases, VASP's barriers and energies differed from that code's by a mean 0.016 eV in r²SCAN+rVV10 (1.4% of their mean size), by 0.009 eV or less in HSE06-D3(BJ) and RPBE (under 1%), and by 0.031 eV in rev-vdW-DF2 (3%). In the 38 quickest of 64 cases that were repeated whole, r²SCAN+rVV10's values differed by a median 0.013 eV (1%). But three of those searches ended with another path or site, and had values up to fourfold, or 1.5 eV, apart.", "In 97 random steps of this kind, searched with one potential, a second search with twice the tries found a path more than 0.1 eV lower, or one with no barrier, in 16, where barriers averaged 0.9 eV. Three slower ones hadn't ended, and neither search can find a mechanism that wasn't among its routes.", "In our DFT code, a finer k-mesh moved barriers and reaction energies by under 0.01 eV on average (under 1%), and by 0.17 eV at most.", "Energies are electronic ones, extrapolated to no smearing, with no zero-point, thermal or entropy terms and no spin–orbit coupling. They hold for this slab and coverage, and the slab's size wasn't varied for this case."], "reacting_bonds": {"site_and_mechanism": "at the grafted Al, with the acid's other oxygen binding", "bonds_to_form": ["H124–C117", "Al112–O123"], "bonds_to_break": ["O121–H124", "Al112–C117"]}, "outcome": "Two saddles were found on the path.", "values": [{"quantity": "barrier", "definition": "The energy of saddle 1 less that of the adsorbed complex. It's the path's largest rise from a minimum to a later saddle. The path itself starts 0.20 eV above the latter, and no barrier between those two was calculated.", "eV": {"r²SCAN+rVV10": 0.38, "CCSD(T) on a cluster": 0.55, "HSE06-D3(BJ)": 0.43, "rev-vdW-DF2": 0.36, "RPBE": 0.27, "ωB97M-V on a cluster": 0.52}, "agreement": "The slab's 3 methods with dispersion span 0.07 eV, or 18% of r²SCAN+rVV10's value.", "zero_point_term_to_add_eV": {"r²SCAN+rVV10": -0.11}}, {"quantity": "saddle's energy from the gas", "definition": "The energy of saddle 1 less that of the reactants apart. It's negative where the saddle lies below the gas's level.", "eV": {"r²SCAN+rVV10": -0.52, "CCSD(T) on a cluster": -0.27, "HSE06-D3(BJ)": -0.42, "rev-vdW-DF2": -0.45, "RPBE": -0.03, "ωB97M-V on a cluster": -0.29}, "agreement": "The slab's 3 methods with dispersion agree on the sign, and span 0.10 eV, or 19% of r²SCAN+rVV10's value.", "zero_point_term_to_add_eV": {"r²SCAN+rVV10": -0.07}}, {"quantity": "reverse barrier", "definition": "The energy of saddle 1 less that of the path's end. It's the largest such rise on the way back from the path's end.", "eV": {"r²SCAN+rVV10": 1.52, "CCSD(T) on a cluster": 1.77, "HSE06-D3(BJ)": 1.5, "rev-vdW-DF2": 1.47, "RPBE": 1.48, "ωB97M-V on a cluster": 1.72}, "agreement": "The slab's 3 methods with dispersion span 0.05 eV, or 3% of r²SCAN+rVV10's value.", "zero_point_term_to_add_eV": {"r²SCAN+rVV10": -0.06}}, {"quantity": "adsorption energy", "definition": "The energy of the adsorbed complex less that of the reactants apart. It's negative where the gas binds, before it reacts. Only places near the reacting sites were searched.", "eV": {"r²SCAN+rVV10": -0.9, "CCSD(T) on a cluster": -0.82, "HSE06-D3(BJ)": -0.85, "rev-vdW-DF2": -0.81, "RPBE": -0.31, "ωB97M-V on a cluster": -0.82}, "agreement": "The slab's 3 methods with dispersion agree on the sign, and span 0.09 eV, or 10% of r²SCAN+rVV10's value. RPBE, without dispersion, has the same sign as r²SCAN+rVV10.", "zero_point_term_to_add_eV": {"r²SCAN+rVV10": 0.04}}, {"quantity": "reaction energy", "definition": "The energy of the products apart less that of the reactants apart. It's negative where the step releases energy. The surface after was relaxed from this path's end, and may not be in its lowest form.", "eV": {"r²SCAN+rVV10": -1.88, "CCSD(T) on a cluster": -1.88, "HSE06-D3(BJ)": -1.76, "rev-vdW-DF2": -1.77, "RPBE": -1.64, "ωB97M-V on a cluster": -1.85}, "agreement": "The slab's 3 methods with dispersion agree on the sign, and span 0.12 eV, or 6% of r²SCAN+rVV10's value. RPBE, without dispersion, has the same sign as r²SCAN+rVV10.", "zero_point_term_to_add_eV": {"r²SCAN+rVV10": -0.03}}, {"quantity": "reaction energy to the lowest product found", "definition": "The same equation's energy, to the lowest product of a separate search over sites and conformers, which a learned potential proposed and DFT relaxed. No path to that product was calculated. This case's series take this value. Its route or site, before it relaxed: at the grafted Al, with the molecule's hydrogen going straight to the Me. In it Al112 is bonded to O98, O121, O105 and C117; O121 is bonded to C122 and Al112.", "eV": {"r²SCAN+rVV10": -2.08, "HSE06-D3(BJ)": -1.97, "rev-vdW-DF2": -2.0, "RPBE": -1.88}, "agreement": "The slab's 3 methods with dispersion agree on the sign, and span 0.11 eV, or 5% of r²SCAN+rVV10's value. RPBE, without dispersion, has the same sign as r²SCAN+rVV10."}, {"quantity": "reaction energy before anything leaves", "definition": "The energy of the path's end less that of the reactants apart.", "eV": {"r²SCAN+rVV10": -2.04, "CCSD(T) on a cluster": -2.04, "HSE06-D3(BJ)": -1.92, "rev-vdW-DF2": -1.92, "RPBE": -1.52, "ωB97M-V on a cluster": -2.01}, "agreement": "The slab's 3 methods with dispersion agree on the sign, and span 0.12 eV, or 6% of r²SCAN+rVV10's value. RPBE, without dispersion, has the same sign as r²SCAN+rVV10.", "zero_point_term_to_add_eV": {"r²SCAN+rVV10": -0.02}}, {"quantity": "desorption energy of what leaves", "definition": "The energy of the products apart less that of the path's end. It includes the surface's relaxation afterwards, and no barrier to it was searched for.", "eV": {"r²SCAN+rVV10": 0.16, "CCSD(T) on a cluster": 0.16, "HSE06-D3(BJ)": 0.16, "rev-vdW-DF2": 0.15, "RPBE": -0.12, "ωB97M-V on a cluster": 0.16}, "agreement": "The slab's 3 methods with dispersion agree on the sign, and span 0.01 eV, or 6% of r²SCAN+rVV10's value. RPBE, without dispersion, has the opposite sign to r²SCAN+rVV10.", "zero_point_term_to_add_eV": {"r²SCAN+rVV10": -0.01}}], "rate_constants": {"about": "log₁₀ of rates in s⁻¹ over one saddle at one site, by harmonic transition-state theory. Each takes its method's energies, and r²SCAN+rVV10's quantum vibrations of the atoms that the zero-point terms cover, with those under 50 cm⁻¹ raised to that. The spread is that of the methods with dispersion. It isn't the whole error, since tunnelling, other paths, anharmonic motion and the other atoms' entropy are left out. None is given where a barrier is too low for the theory, or from a molecule that the method binds by under 3kT. They haven't been checked against measurements, and aren't rates of growth or etching.", "tables": [{"of": "From the gas over saddle 1. It's for a free site and an ideal gas at 1 Torr, and holds while adsorbed molecules mostly desorb again. None is given where they would mostly fill the site.", "rates": [{"celsius": 300, "log10_per_second": {"r²SCAN+rVV10": null, "CCSD(T) on a cluster": 4.7, "HSE06-D3(BJ)": null, "rev-vdW-DF2": null, "RPBE": 2.6, "ωB97M-V on a cluster": null}}, {"celsius": 400, "log10_per_second": {"r²SCAN+rVV10": null, "CCSD(T) on a cluster": 4.3, "HSE06-D3(BJ)": null, "rev-vdW-DF2": null, "RPBE": 2.6, "ωB97M-V on a cluster": 4.5}}]}, {"of": "From the adsorbed complex over saddle 1. The molecule can desorb instead, so this doesn't rank gases by how readily they react.", "rates": [{"celsius": 100, "log10_per_second": {"r²SCAN+rVV10": 9.7, "CCSD(T) on a cluster": 7.5, "HSE06-D3(BJ)": 9.0, "rev-vdW-DF2": 10.0, "RPBE": 11.2, "ωB97M-V on a cluster": 7.8}, "spread_in_decades": 2.5}, {"celsius": 200, "log10_per_second": {"r²SCAN+rVV10": 10.6, "CCSD(T) on a cluster": 8.8, "HSE06-D3(BJ)": 10.0, "rev-vdW-DF2": 10.8, "RPBE": 11.7, "ωB97M-V on a cluster": 9.0}, "spread_in_decades": 2.0}, {"celsius": 300, "log10_per_second": {"r²SCAN+rVV10": 11.2, "CCSD(T) on a cluster": 9.7, "HSE06-D3(BJ)": 10.7, "rev-vdW-DF2": 11.4, "RPBE": 12.1, "ωB97M-V on a cluster": 9.9}, "spread_in_decades": 1.7}, {"celsius": 400, "log10_per_second": {"r²SCAN+rVV10": 11.6, "CCSD(T) on a cluster": 10.3, "HSE06-D3(BJ)": 11.2, "rev-vdW-DF2": 11.7, "RPBE": null, "ωB97M-V on a cluster": 10.5}, "spread_in_decades": 1.4}]}, {"of": "Backwards from the path's end over saddle 1. The molecule can desorb instead, so this doesn't rank gases by how readily they react.", "rates": [{"celsius": 100, "log10_per_second": {"r²SCAN+rVV10": -9.2, "CCSD(T) on a cluster": -12.6, "HSE06-D3(BJ)": -9.0, "rev-vdW-DF2": -8.6, "RPBE": null, "ωB97M-V on a cluster": -11.9}, "spread_in_decades": 4.0}, {"celsius": 200, "log10_per_second": {"r²SCAN+rVV10": -5.2, "CCSD(T) on a cluster": -7.9, "HSE06-D3(BJ)": -5.0, "rev-vdW-DF2": -4.7, "RPBE": null, "ωB97M-V on a cluster": -7.3}, "spread_in_decades": 3.2}, {"celsius": 300, "log10_per_second": {"r²SCAN+rVV10": null, "CCSD(T) on a cluster": null, "HSE06-D3(BJ)": -2.4, "rev-vdW-DF2": null, "RPBE": null, "ωB97M-V on a cluster": -4.4}}]}]}, "notes": ["HSE06-D3(BJ)'s exact exchange is on VASP's coarser grid (PRECFOCK = Fast). "], "states": {"about": "All of these are r²SCAN+rVV10's, unless a key names another method. An atom's number is its place in the cell, and a bonded neighbour is any atom within about 1.3 times the sum of the covalent radii, which at a saddle can be a mere contact. Energies count from the surface before the step, with any arriving gas far away. An imaginary wavenumber is from DFT's curvature along a direction that the optimiser's model gave, so its size is roughly a lower limit. Stiff vibrations are the harmonic ones above 1300 cm⁻¹, of the atoms around the reacting bonds alone. A slab's gap and edges are those of the whole thin slab at its k-points, surface states and underside included, so they aren't the material's own. Where a molecule has no bound empty level, its LUMO is a state of its box. The dipole is the whole cell's, and is positive where its positive end is on top. Bader's charges are from VASP's smooth valence density, in basins that critic2 found, and in tests lay up to 0.23 e from those of our DFT code (about 6% of Si's, and 10% of H's). ", "in_order": [{"state": "the surface before the step", "is": "a minimum", "lengths_Å": {"Al112–C117": 1.96}, "bonded_neighbours_Å": {"Al112": "O98 1.75, O105 1.99, C113 1.96, C117 1.96", "C117": "H118 1.10, H120 1.10, H119 1.10, Al112 1.96"}, "bader_charges_e": {"Al112": 2.37, "C117": -0.63}, "gap_eV": {"r²SCAN+rVV10": 5.11, "HSE06-D3(BJ)": 5.93}, "band_edges_from_the_vacuum_eV": {"r²SCAN+rVV10": {"highest_filled": -6.67, "lowest_empty": -1.56}, "HSE06-D3(BJ)": {"highest_filled": -7.3, "lowest_empty": -1.37}}, "dipole_e_Å": -0.08}, {"state": "the arriving gas", "is": "a molecule of CH₂O₂", "lengths_Å": {"O121–H124": 0.97}, "stiff_vibrations_per_cm": [1392, 1813, 3029, 3675], "bonded_neighbours_Å": {"O121": "H124 0.97, C122 1.34", "O123": "C122 1.20", "H124": "O121 0.97"}, "bader_charges_e": {"O121": -1.19, "O123": -1.2, "H124": 0.64}, "homo_lumo_gap_eV": {"r²SCAN+rVV10": 6.05, "HSE06-D3(BJ)": 7.46}}, {"state": "the adsorbed complex", "is": "a minimum off the path, the lowest that was found with the gas whole, which may lie at another site", "energy_eV": -0.9, "lengths_Å": {"O121–H124": 1.0, "O123–H102": 1.54, "H124–O97": 1.67}, "bonded_neighbours_Å": {"O97": "H101 0.97, Si73 1.65", "H102": "O105 1.02", "O121": "H124 1.00, C122 1.31", "O123": "C122 1.22", "H124": "O121 1.00"}, "bader_charges_e": {"O97": -1.46, "H102": 0.7, "O121": -1.22, "O123": -1.24, "H124": 0.68, "sum over the atoms from the gas": 0.01}, "gap_eV": {"r²SCAN+rVV10": 4.94, "HSE06-D3(BJ)": 5.94}, "dipole_e_Å": -0.01}, {"state": "the path's start", "is": "a minimum", "energy_eV": -0.7, "lengths_Å": {"H124–C117": 2.08, "Al112–O123": 1.93, "O121–H124": 0.99, "Al112–C117": 1.98}, "other_bonds_since_the_reactants": "O105–Al112 parted"}, {"state": "saddle 1", "is": "a saddle", "energy_eV": -0.52, "lengths_Å": {"H124–C117": 1.45, "Al112–O123": 1.86, "O121–H124": 1.21, "Al112–C117": 2.07}, "angles_deg": {"O121–H124–C117": 169, "Al112–C117–H124": 73, "C117–Al112–O123": 106}, "imaginary_wavenumber_per_cm": 929, "bonded_neighbours_Å": {"Al112": "O98 1.73, O123 1.86, C113 1.94, C117 2.07", "C117": "H120 1.09, H118 1.10, H119 1.10, Al112 2.07", "O121": "H124 1.21, C122 1.26", "O123": "C122 1.27, Al112 1.86", "H124": "O121 1.21"}, "bader_charges_e": {"Al112": 2.39, "C117": -0.66, "O121": -1.2, "O123": -1.33, "H124": 0.5}, "gap_eV": {"r²SCAN+rVV10": 5.15, "HSE06-D3(BJ)": 6.29}, "dipole_e_Å": 0.13, "other_bonds_since_the_reactants": "O105–Al112 parted"}, {"state": "intermediate 1", "is": "a minimum", "energy_eV": -1.22, "lengths_Å": {"H124–C117": 1.1, "Al112–O123": 1.76, "O121–H124": 2.27, "Al112–C117": 2.5}, "bonded_neighbours_Å": {"Al112": "O98 1.70, O123 1.76, C113 1.93, C117 2.50", "C117": "H120 1.09, H118 1.09, H119 1.10, H124 1.10, Al112 2.50", "O121": "C122 1.21", "O123": "C122 1.32, Al112 1.76", "H124": "C117 1.10"}, "bader_charges_e": {"Al112": 2.4, "C117": -0.2, "O121": -1.21, "O123": -1.38, "H124": 0.03}, "gap_eV": {"r²SCAN+rVV10": 5.62, "HSE06-D3(BJ)": 6.65}, "dipole_e_Å": 0.31, "other_bonds_since_the_reactants": "O105–Al112 parted"}, {"state": "saddle 2", "is": "a saddle", "energy_eV": -1.15, "lengths_Å": {"H124–C117": 1.1, "Al112–O123": 1.78, "O121–H124": 2.26, "Al112–C117": 2.79}, "angles_deg": {"O121–H124–C117": 162, "Al112–C117–H124": 54, "C117–Al112–O123": 120}, "bonded_neighbours_Å": {"Al112": "O98 1.69, O123 1.78, C113 1.93, C122 2.54", "C117": "H120 1.09, H118 1.09, H119 1.09, H124 1.10", "O121": "C122 1.22", "O123": "C122 1.31, Al112 1.78", "H124": "C117 1.10"}, "bader_charges_e": {"Al112": 2.39, "C117": -0.09, "O121": -1.23, "O123": -1.36, "H124": -0.02}, "gap_eV": {"r²SCAN+rVV10": 5.88, "HSE06-D3(BJ)": 6.92}, "dipole_e_Å": 0.22, "other_bonds_since_the_reactants": "O105–Al112 parted"}, {"state": "the path's end", "is": "a minimum", "energy_eV": -2.04, "lengths_Å": {"H124–C117": 1.09, "Al112–O123": 1.9, "O121–H124": 3.0, "Al112–C117": 3.91}, "bonded_neighbours_Å": {"Al112": "O98 1.71, O123 1.90, O121 2.08, O106 2.15, C113 1.94, C122 2.33", "C117": "H118 1.09, H124 1.09, H120 1.09, H119 1.09", "O121": "C122 1.24, Al112 2.08", "O123": "C122 1.29, Al112 1.90", "H124": "C117 1.09"}, "bader_charges_e": {"Al112": 2.43, "C117": -0.07, "O121": -1.26, "O123": -1.33, "H124": 0.0}, "gap_eV": {"r²SCAN+rVV10": 5.27, "HSE06-D3(BJ)": 6.46}, "dipole_e_Å": 0.11, "other_bonds_since_the_reactants": "O106–Al112 and Al112–O121 formed, and O105–Al112 parted"}, {"state": "the surface after the step", "is": "a minimum", "lengths_Å": {"Al112–O123": 1.9}, "bonded_neighbours_Å": {"Al112": "O98 1.71, O123 1.90, O121 2.08, O106 2.15, C113 1.94, C122 2.32", "O121": "C122 1.24, Al112 2.08", "O123": "C122 1.29, Al112 1.90"}, "bader_charges_e": {"Al112": 2.43, "O121": -1.26, "O123": -1.33}, "gap_eV": {"r²SCAN+rVV10": 5.27, "HSE06-D3(BJ)": 6.46}, "band_edges_from_the_vacuum_eV": {"r²SCAN+rVV10": {"highest_filled": -7.17, "lowest_empty": -1.9}, "HSE06-D3(BJ)": {"highest_filled": -7.86, "lowest_empty": -1.4}}, "dipole_e_Å": 0.11, "other_bonds_since_the_reactants": "O106–Al112 and Al112–O121 formed, and O105–Al112 parted"}, {"state": "the leaving gas", "is": "a molecule of CH₄", "lengths_Å": {"H124–C117": 1.09}, "bonded_neighbours_Å": {"C117": "H119 1.09, H118 1.09, H120 1.09, H124 1.09", "H124": "C117 1.09"}, "bader_charges_e": {"C117": 0.0, "H124": -0.01}, "homo_lumo_gap_eV": {"r²SCAN+rVV10": 9.67, "HSE06-D3(BJ)": 10.15}}]}, "structures": {"about": "Positions in Å of the reacting groups and the atoms that hold them, with the vacuum along +z. The slab is periodic in its plane, so two bonded atoms may be printed a cell apart. The minima and saddles are r²SCAN+rVV10's.", "the path's start": "O98 1.27 11.31 13.81; O106 0.93 14.75 14.20; Al112 1.11 10.87 15.49; C113 1.37 12.37 16.71; C117 1.94 9.12 15.89; H118 1.94 8.32 15.13; H119 3.02 9.34 16.01; H120 1.63 8.68 16.85; O121 -0.85 8.30 15.15; C122 -1.40 9.45 15.37; O123 -0.79 10.51 15.53; H124 0.14 8.39 15.17; H125 -2.49 9.41 15.41", "saddle 1": "O98 1.24 11.29 13.82; O106 0.97 14.73 14.19; Al112 1.02 10.83 15.48; C113 1.66 12.08 16.81; C117 1.85 8.95 15.73; H118 1.92 7.98 15.23; H119 2.78 9.44 15.38; H120 1.96 8.78 16.80; O121 -0.68 8.44 15.15; C122 -1.35 9.48 15.41; O123 -0.82 10.61 15.64; H124 0.48 8.75 15.32; H125 -2.44 9.40 15.45", "saddle 2": "O98 1.20 11.29 13.81; O106 0.98 14.79 14.23; Al112 0.73 11.23 15.43; C113 1.56 12.44 16.70; C117 2.71 9.39 16.13; H118 3.24 8.54 15.70; H119 3.05 10.29 15.62; H120 2.92 9.48 17.20; O121 -0.37 8.89 15.00; C122 -1.24 9.64 15.42; O123 -0.98 10.87 15.79; H124 1.64 9.18 15.98; H125 -2.29 9.34 15.52", "the path's end": "O98 1.25 11.56 13.67; O106 1.31 14.51 14.17; Al112 1.04 12.56 15.05; C113 2.38 12.99 16.38; C117 2.36 8.97 15.86; H118 3.10 8.20 15.64; H119 2.66 9.91 15.40; H120 2.28 9.12 16.94; O121 -0.13 11.19 16.10; C122 -1.04 12.01 15.93; O123 -0.76 13.11 15.30; H124 1.39 8.68 15.46; H125 -2.07 11.84 16.29"}, "run_times": ["search for the lowest product with the learned potential PET-MAD and D3(BJ), 2 runs (125 atoms): 528 to 918 s each on 16 vCPUs (AMD EPYC).", "first guesses at the step's saddles with the learned potential PET-MAD and D3(BJ), 2 runs (125 atoms): 468 to 530 s each on 16 vCPUs (AMD EPYC).", "relaxations with a learned potential, and not DFT, 3 runs (120 to 125 atoms): 47 to 61 s each on one shared H100.", "checks of the proposed structures with the learned potential PET-MAD and D3(BJ), 3 runs (125 atoms): 47 to 2,835 s each on 8 vCPUs (AMD EPYC, Intel Xeon).", "search for the step's paths with the learned potential PET-MAD and D3(BJ) (125 atoms): 5,418 s on 16 vCPUs (Intel Xeon).", "searches for saddles and their ends with a learned potential, and not DFT, 3 runs (125 atoms): 49 to 275 s each on one shared H100.", "single points of a molecule or a capped cluster in HSE06-D3(BJ), ωB97M-V, r²SCAN+rVV10, in a triple-zeta basis, in PySCF, 4 runs (5 to 23 atoms): 11 to 255 s each on 8 vCPUs (AMD EPYC, Intel Xeon).", "CCSD(T) of a molecule or a capped cluster in a triple-zeta basis, with MP2 in a quadruple-zeta one, in PySCF, 2 runs (23 atoms): 776 to 780 s each on 16 vCPUs (AMD EPYC).", "CCSD(T) of a molecule or a capped cluster in a triple-zeta basis, with MP2 in a quadruple-zeta one, in PySCF, 2 runs (5 atoms): 8 to 16 s each on 8 vCPUs (AMD EPYC, Intel Xeon).", "single points of a molecule or a capped cluster in HSE06-D3(BJ), ωB97M-V, r²SCAN+rVV10, in a triple-zeta basis, in PySCF, 5 runs (28 atoms): 196 to 258 s each on 16 vCPUs (AMD EPYC, Intel Xeon).", "CCSD(T) of a molecule or a capped cluster in a triple-zeta basis, with MP2 in a quadruple-zeta one, in PySCF, in which at least one calculation stopped for want of memory, 5 runs (28 atoms): 70 to 122 s each on 16 vCPUs (AMD EPYC, Intel Xeon).", "CCSD(T) of a molecule or a capped cluster in a triple-zeta basis, with MP2 in a quadruple-zeta one, in PySCF, 5 runs (28 atoms): 1,485 to 1,751 s each on 32 vCPUs (AMD EPYC, Intel Xeon)."]}